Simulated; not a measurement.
{"formula": "SiAs2", "space_group": "C2/m", "property": "spin–orbit splittings at the band edges", "method": {"name": "r²SCAN with spin–orbit coupling", "program": "dft", "known_error": "In our tests on 11 semiconductors with no atom heavier than tellurium, r²SCAN's split-off energies were typically 5% under the measured ones (in Carrier and Wei, arXiv:cond-mat/0403409), while its gaps are usually too narrow, and its spin splittings have had only one test against measurement (Sakano et al., arXiv:1205.3005)."}, "notes": ["The bands, and so the gap, were made self-consistent with spin–orbit coupling, with no atom moved.", "The crystal has an inversion, which with time reversal keeps every level twofold, so no band's spins are split.", "Coordinates of k are in the reciprocal axes of the conventional cell."], "caution": "The crystal's structure or ground state is in some doubt; see the notes after the results.", "values": {"r²SCAN_gap_without_the_coupling_eV": 0.65, "r²SCAN_gap_with_the_coupling_eV": 0.64, "valence_top_at": "zone-boundary point k = (0, 0, 0.5)", "conduction_bottom_at": "zone-boundary point k = (1, 0, 0)", "valence_spin_splitting_meV": 0, "valence_spin_splitting_coefficient_α_eV_Å": 0, "conduction_spin_splitting_meV": 0, "conduction_spin_splitting_coefficient_α_eV_Å": 0}, "structure": {"cell": {"a": 12.153, "b": 3.645, "c": 6.917, "beta": 111.79}, "sites": [["Si", "4i", 0.1951, 0, 0.1123], ["As", "4i", 0.1743, 0, 0.4405], ["As", "4i", 0.3943, 0, 0.1137]], "relaxed_in": "r²SCAN+rVV10", "starting_structure": "a calculated one from the Alexandria database"}, "ground_state": {"method": "r²SCAN+rVV10", "program": "dft", "energy_above_hull_meV_per_atom": 87, "magnetic_order": "none"}, "notes_on_the_results": {"notes": ["Without the coupling, neither edge is a threefold level that lies clear of the other bands, so no split-off energy is given.", "The remaining notes are on the crystal's structure and ground state.", "The crystal lies 87 meV per atom above another structure of this formula, one from the Materials Project in space group Pbam.", "At its size, the gap in r²SCAN+rVV10 is typically 20 to 40% too narrow, by our tests, and can be under half the real one."]}, "run_times": {"this_property": ["r²SCAN single point, 2 runs (6 atoms): 6 s (80 k-points) and 10 s (288 k-points) on 4 vCPUs.", "r²SCAN single point with band energies (6 atoms, 200 k-points, bands at 239 k-points): 5 s on 16 vCPUs (AMD EPYC).", "r²SCAN single point with band energies, 2 runs (6 atoms, 200 k-points): 9 s (bands at 11 k-points) and 11 s (bands at 43 k-points) on 4 vCPUs (AMD EPYC).", "r²SCAN+SOC single point with band energies (6 atoms, 108 k-points, with a search for the band edges over many further k-points): 6 s on 16 vCPUs (AMD EPYC).", "Together these used 5.3 vCPU-minutes."]}}